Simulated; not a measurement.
{"film": "amorphous In–Ga oxide (In:Ga = 1:1)", "defect": "one added H", "method": "Plane-wave PAW DFT in VASP 6.6.1, with the potentials In_d, Ga_d_GW, Zn, O and H, at 450 eV, in a periodic amorphous cell of about 72 metal atoms, made self-consistent at the one k-point (¼, ¼, ¼). Each run begins with a rough one in PBEsol, which in a charged cell gives a BRMIX warning, as it starts from neutral atoms. Every run is a single point at a structure that r²SCAN relaxed in our DFT code, in a cell that a learned potential had quenched. A defect's structure is a minimum from a search about one site. It needn't be the lowest there, nor its charge the stable one. The cell has one defect for about 100 O, and a uniform background cancels any charge. Its O are matched to the perfect film's by the least movement, which also names any vacant site, and a distance from the defect is from the nearest of that site and its H. r²SCAN and LAK are meta-GGAs, and HSE06 is a screened hybrid. A quadrupole coupling, as NMR sees it, is C_Q = eQV_zz/h, where V_zz is the largest principal value in size of the electric field gradient at the nucleus, with the atoms at rest and no spin. η is that tensor's asymmetry, from 0 to 1, and near 1 the sign of C_Q means little. Q is 2.85783 for ²H, −25.58 for ¹⁷O, 772 for ¹¹⁵In, 107 for ⁷¹Ga and 122 for ⁶⁷Zn, in mb (Pyykkö, Mol. Phys. 116, 1328, 2018), the last good to 8%. The cores are frozen, so their polarisation is left out. The atoms described are any H, any hydroxyl's O, the nearest metal to any H on metal and, where electrons are trapped, the nearby metal or pair of metals whose spheres gain most s electrons in r²SCAN. Beside an H, those must also match the metals that hold the electrons in our DFT code. If that leaves no O or no metal, the most changed one is added, which is that within 4 Å whose 1s level the defect moves most, up or down. In, Ga and Zn count as bonded to O within 2.65, 2.35 and 2.5 Å, and to H within 2.45, 2.2 and 2.25, and H to O within 1.3.", "film's_making": "The film is modelled by 8 cubic, periodic and stoichiometric cells of 180 atoms, with no surface and no hydrogen of their own. A learned potential cooled each from a melt, at 10 K/ps from 1,900 to 700 K, at no pressure. r²SCAN relaxed the cells to zero pressure, though a cube keeps a shear stress of about 1 GPa, and aged them: it put a vacancy (neutral, and +2) or a proton at each O, or a hydride beside each metal atom, relaxed, undid that and relaxed again, and kept any form that was over 0.04 eV lower with no O–O or metal–metal bond. A wider search can still find lower ones. A sputtered or ALD film isn't made so, and its structure may differ.", "known_errors": "Against PySCF's r²SCAN with all electrons in 11 small molecules, the gradients at In, Ga and Zn were on average 10 to 12% too small with the usual potentials, and 2 to 4% with semicore ones, which free the next s and p shells. With either they were about 4% too small at O, and 3% too large at H. In four cells of amorphous InGaZnO₄, semicore potentials raised In's by 10%, Ga's by 9% and Zn's by 4%. No value here is corrected for that. In five defects' cells with the usual potentials, a cutoff of 600 eV or four k-points moved an element's in r²SCAN by under 1% on average. No larger cell was tried, and no second code has repeated a film.", "lab_check": "Against seven measured couplings of Zn, Ga and O in crystalline oxides and hydroxides, r²SCAN's median miss was 20%, which misses our bar of 15%, LAK's 20% and HSE06's 18%. r²SCAN's were 20 to 26% too small at three Ga, 43% at the one Zn, and up to 17% too large at three O. With semicore potentials, which we tried afterwards, its median miss was 18%. We found none at In or H, or in a film.", "series": "Quadrupole couplings: added H atoms in amorphous In–Ga oxide (In:Ga = 1:1)", "cell": {"name": "cell 6, site 79", "atoms_with_no_defect": "In36 Ga36 O108", "side_Å": 13.23, "film's_density_g/cm³": 6.02}, "charge": "−1", "hydrogen_is": "a hydroxyl", "atoms_within_4_Å_of_the_defect_or_described_below,_by_their_numbers_in_this_cell,_xyz_in_Å": "H 180: 0.00 0.00 0.00; O 118: -0.56 0.05 0.80; O 167: 1.56 0.19 -1.44; O 96: -0.79 -1.30 -1.74; Ga 62: -2.42 -0.80 0.47; O 89: 1.44 -2.18 0.66; In 4: 0.34 -1.51 2.24; In 8: -1.41 2.03 1.42; O 79: -2.65 1.08 -0.34; In 15: -1.74 0.83 -2.18; Ga 55: 0.65 -0.78 -2.74; O 164: -1.48 -2.32 1.11; O 138: -0.14 2.45 -1.73; O 74: 0.68 2.44 1.70; In 6: -0.25 -3.01 -0.52; Ga 56: 1.64 2.07 -1.55; In 12: 3.28 -0.07 -0.21; O 174: 0.67 0.08 3.46; O 121: 2.99 2.08 -0.39; Ga 63: 1.82 1.47 2.83; O 109: 3.10 0.47 1.94; O 166: -0.39 0.49 -3.78; O 117: -3.60 -1.54 -0.83; In 34: -2.54 1.12 3.80", "about_this_form": ["Its H is bonded as at charge +1, and metals nearby trap the two further electrons. Except in Ga-rich films with no In, such forms nearly always lie over their site's form at +1 in HSE06, even with the Fermi level at the conduction edge."], "nuclei": [{"nucleus": "²H of atom 180", "is": "a hydroxyl's H", "neighbours_(and_how_many_O_each_metal_has)": "nearest O at 0.977 and 2.13 Å; its O has Ga at 2.06 Å (5 O), In at 2.24 Å (4 O), In at 2.30 Å (5 O)", "C_Q_MHz": {"r²SCAN": 0.261, "LAK": 0.261, "HSE06": 0.263}, "η": {"r²SCAN": 0.03, "LAK": 0.03, "HSE06": 0.03}}, {"nucleus": "¹⁷O of atom 118", "is": "a hydroxyl's O", "neighbours_(and_how_many_O_each_metal_has)": "Ga at 2.06 Å (5 O), In at 2.24 Å (4 O), In at 2.30 Å (5 O); H at 0.977 Å", "from_the_defect_Å": 0.98, "in_the_perfect_film": "Ga at 1.92 Å (5 O), In at 2.08 Å (5 O), In at 2.10 Å (5 O)", "moved_from_there_Å": 1.74, "in_the_perfect_film_in_r²SCAN": {"C_Q_MHz": 4.35, "η": 0.63}, "C_Q_MHz": {"r²SCAN": -6.24, "LAK": -6.54, "HSE06": -6.22}, "η": {"r²SCAN": 0.18, "LAK": 0.17, "HSE06": 0.17}}, {"nucleus": "¹¹⁵In of atom 8", "is": "a metal with a share of the trapped electrons", "neighbours": "O at 2.13, 2.14, 2.24 and 2.35 Å; nearest metal In at 2.79 Å", "from_the_defect_Å": 2.84, "in_the_perfect_film": "O at 2.07, 2.08, 2.08, 2.17 and 2.17 Å; nearest metal Ga at 3.08 Å", "moved_from_there_Å": 0.91, "s_electrons_gained_in_r²SCAN": 0.14, "in_the_perfect_film_in_r²SCAN": {"C_Q_MHz": 232, "η": 0.49}, "C_Q_MHz": {"r²SCAN": -249, "LAK": -263, "HSE06": -268}, "η": {"r²SCAN": 0.5, "LAK": 0.46, "HSE06": 0.49}}, {"nucleus": "¹¹⁵In of atom 34", "is": "a metal with a share of the trapped electrons", "neighbours": "O at 2.09, 2.11, 2.16 and 2.56 Å; nearest metal In at 2.79 Å", "from_the_defect_Å": 4.7, "in_the_perfect_film": "O at 2.05, 2.06, 2.11, 2.14 and 2.38 Å; nearest metal Ga at 3.15 Å", "moved_from_there_Å": 0.14, "s_electrons_gained_in_r²SCAN": 0.1, "in_the_perfect_film_in_r²SCAN": {"C_Q_MHz": -86, "η": 0.75}, "C_Q_MHz": {"r²SCAN": 135, "LAK": 138, "HSE06": 144}, "η": {"r²SCAN": 0.43, "LAK": 0.57, "HSE06": 0.47}}], "other_atoms_within_4_Å": {"columns": "the atom (and its neighbours), its distance from the defect in Å, C_Q in MHz in the perfect film in r²SCAN, the same here in r²SCAN, LAK and HSE06, and η here in r²SCAN", "rows": ["O 167 (InGa2) 2.13 4.11 3.72 3.48 3.88 0.34", "O 96 (In2Ga) 2.31 4.95 5.85 5.49 6.07 0.16", "Ga 62 (5 O) 2.59 -13.2 -9.7 -9.8 -9.9 0.17", "O 89 (In3) 2.70 -3.90 -3.90 -3.54 -4.18 0.69", "In 4 (5 O, was 4 O) 2.72 329 315 311 333 0.79", "O 79 (In3Ga) 2.89 2.06 3.22 3.03 3.37 0.09", "In 15 (6 O, was 5 O) 2.91 272 309 307 323 0.89", "Ga 55 (4 O) 2.92 -26.1 -34.3 -34.3 -36.0 0.63", "O 164 (In3Ga, was In2Ga) 2.97 -3.09 2.30 2.17 2.35 0.78", "O 138 (In3Ga, was In2Ga) 3.01 4.66 -3.57 -3.41 -3.67 0.95", "O 74 (InGa2) 3.05 5.54 4.89 4.50 5.17 0.36", "In 6 (6 O) 3.06 95 -159 -159 -167 0.11", "Ga 56 (4 O) 3.06 -27.6 -31.2 -31.5 -32.8 0.05", "In 12 (6 O) 3.29 236 248 245 260 0.25", "O 174 (In2Ga) 3.52 5.96 5.16 4.71 5.44 0.47", "O 121 (In2Ga) 3.67 5.34 5.31 4.95 5.54 0.55", "Ga 63 (4 O) 3.67 -14.5 12.9 13.2 13.2 0.88", "O 109 (InGa2) 3.69 6.69 6.45 6.09 6.62 0.37", "O 166 (In3Ga) 3.83 2.58 -1.42 -1.35 -1.50 0.35", "O 117 (InGa2, was In2Ga2) 4.00 -2.29 4.02 3.78 4.19 0.44"]}, "run_times": ["r²SCAN ground state, with core levels and field gradients, in VASP, 2 runs (180 to 181 atoms): 664 to 925 s each on 16 vCPUs (AMD EPYC).", "LAK ground state, with core levels and field gradients, in VASP (181 atoms): 754 s on 16 vCPUs (Intel Xeon).", "HSE06 ground state, with core levels and field gradients, in VASP (181 atoms): 3,694 s on 16 vCPUs (AMD EPYC)."]}